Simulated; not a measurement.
{"formula": "La2AuSb", "space_group": "Cmcm", "property": "optical response and colour of a metal", "method": {"name": "r²SCAN+rVV10", "program": "dft", "known_error": "In our tests on 21 metals, its reflectance near 633 nm missed the measured one by 4 percentage points in the median, but by 19 to 28 in copper, TiN and AuAl₂, and in an earlier test by 38 in VN."}, "notes": ["The spectrum is that of independent particles, without local fields or spin–orbit coupling. The free electrons' damping isn't calculated, but taken as 0.1 eV. The transitions between bands are smeared by 0.1 eV, and their lifetimes, which would smooth peaks and dips, are left out.", "A reflectance is a flat surface's at normal incidence, and the colour is that of its mirror reflection in daylight. They and ε are means over polarisations. The film is free-standing and has that mean ε, and the sunlight is AM1.5G. The sphere is far smaller than the wavelength, and a value for a range is a mean over photon energy.", "r²SCAN+rVV10 puts the filled d bands of Au too high, so any transitions from them begin too low, in a true metal by some tenths of an eV. r²SCAN+rVV10 misplaces the f levels of La, so the transitions from or to them are unreliable.", "The lowest plasmon is taken as the first energy at which ε₁ rises through zero with an ε₂ under 2, or under 5 if that zero is sharp. The strongest peak of energy loss can lie far higher. Over 8 eV ε₁ often grazes zero, so the plasmon can be many eV wide, and another zero could have counted. Its energy hasn't been tested against measurement."], "structure": {"cell": {"a": 4.29, "b": 24.54, "c": 4.739}, "sites": [["La", "4c", 0, 0.059, 0.25], ["La", "4c", 0, 0.3187, 0.25], ["Au", "4c", 0, 0.4594, 0.25], ["Sb", "4c", 0, 0.1871, 0.25]], "relaxed_in": "r²SCAN+rVV10", "starting_structure": "a calculated one from the Alexandria database"}, "values": {"unscreened_plasma_energy_of_free_electrons_eV": 2.68, "least_unscreened_plasma_energy_over_polarisations_eV": 1.22, "polarisation_of_plasmon_and_onset": "along c", "lowest_plasmon_eV": 11.29, "interband_onset_eV": null, "reflectance_percent": {"450 nm": 38, "550 nm": 39, "633 nm": 41, "650 nm": 40}, "permittivity_at_633_nm": {"ε1": 5.4, "ε2": 12}, "interband_ε2": {"0.5 eV": 38, "0.75 eV": 26, "1 eV": 16, "1.25 eV": 12, "1.5 eV": 10, "2 eV": 12, "3 eV": 9.5, "5 eV": 8.2}, "colour_CIELAB": {"L*": 69, "a*": 2, "b*": 2, "C*": 2}, "sunlight_absorbed_by_an_opaque_piece_percent": 55, "daylight_through_a_10_nm_film_percent": 37, "width_of_hyperbolic_range_eV": 0.0, "absorption_of_a_small_sphere_in_water_um2_per_um3": {"400 to 700 nm": 17, "700 to 1350 nm": 9.4}, "mean_interband_ε2_from_800_to_2500_nm": 18}, "ground_state": {"method": "r²SCAN+rVV10", "program": "dft", "energy_above_hull_meV_per_atom": 97, "magnetic_order": "none"}, "notes_on_the_results": {"notes": ["The free electrons' plasma energy is 2.68 eV (3.1 along a, 1.2 along b and 3.2 along c). The plasmon is given for light polarised along c, where the crystal conducts best. That polarisation's ε₁ first rises through zero at 1.40 eV, but with an ε₂ of 8.9 that is too damped to count as a plasmon. The lowest zero that is sharp, or has little loss, is the plasmon at 11.29 eV.", "Up to 8 eV, the mean ε₂ of the transitions between bands has a local peak of 12 at 2.0 eV. For light polarised along c, the ε₂ of the transitions between bands is already over 1 at 0.3 eV, the lowest energy that is looked at, so no onset is given. A clear window, in which it stays under 1 just above the plasmon, is looked for only where the plasmon lies under 5 eV.", "At 633 nm, depending on the polarisation, it reflects 38% along a, 46% along b and 37% along c, a contrast of 9 points.", "Between 0.5 and 5 eV, a small sphere of it in water absorbs with its most prominent peak at 1.60 eV, where its cross-section for each volume is 13 μm² per μm³ and ε is −1.6 + 8.2i for the polarisation that absorbs most. By 5 eV that cross-section has risen further, to 51. The sphere's plasmon needs ε₁ near −3.5 and a small ε₂.", "From 0.3 eV, the lowest energy that is looked at, to 1.67 eV, ε₁ is negative for one polarisation and positive for another, and that is the widest of several such stretches. But to count as hyperbolic it has to be larger in size than ε₂ in both, and no such range is 0.05 eV wide. Within that stretch it comes nearest at 0.95 eV, where ε is −12 + 30i along a, 8.6 + 10i along b and −12 + 15i along c."]}, "run_times": {"this_property": ["r²SCAN+rVV10 single point with independent-particle optics (8 atoms, 240 k-points, 174 bands, k·p interpolation between the k-points): 3.7 min on 4 vCPUs (AMD EPYC)."]}}